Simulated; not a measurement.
{"formula": "C13H14BrNO3S", "space_group": "P-1", "property": "electric field gradients and quadrupole couplings", "method": {"name": "r²SCAN+rVV10", "program": "dft", "known_error": "In our tests on 74 crystals, 83 quadrupole couplings of various elements lay typically 10% from the measured ones, and within 25% four times in five, though small ones can be far off."}, "notes": ["The gradients are for atoms at rest. Vzz is the tensor's principal value of largest size. A coupling is the size of eQVzz/h, for the isotope's tabulated quadrupole moment Q (Stone, IAEA, INDC(NDS)-0833, 2021). A site's number counts its element's sites in the structure's order.", "Our tests had no ²H, and no ¹⁴N in a molecule. Where water or a CH₃, NH₃ or NH₄ group turns, a measured coupling is an average, and can be far smaller.", "The remaining notes are on the crystal's structure and ground state.", "In a crystal of molecules, the gap in r²SCAN+rVV10 was typically 35 to 45% narrower than by G₀W₀ in our tests."], "structure": {"cell": {"a": 5.662, "b": 7.377, "c": 15.791, "alpha": 94.04, "beta": 96.93, "gamma": 93.98}, "sites": [["C", "2i", 0.0517, 0.2158, 0.278], ["C", "2i", 0.0889, 0.8024, 0.8981], ["C", "2i", 0.1414, 0.2657, 0.1363], ["C", "2i", 0.179, 0.8525, 0.7548], ["C", "2i", 0.167, 0.8062, 0.9923], ["C", "2i", 0.2126, 0.2748, 0.2239], ["C", "2i", 0.2466, 0.8617, 0.8426], ["C", "2i", 0.2652, 0.7928, 0.3009], ["C", "2i", 0.3112, 0.3794, 0.6967], ["C", "2i", 0.3674, 0.7665, 0.2258], ["C", "2i", 0.3761, 0.7351, 0.3763], ["C", "2i", 0.4139, 0.3513, 0.6217], ["C", "2i", 0.4218, 0.3191, 0.7717], ["H", "2i", 0.0307, 0.8548, 0.0297], ["H", "2i", 0.1, 0.8584, 0.3004], ["H", "2i", 0.1551, 0.6457, 0.4611], ["H", "2i", 0.1621, 0.8729, 0.4526], ["H", "2i", 0.1501, 0.4504, 0.6962], ["H", "2i", 0.2672, 0.3127, 0.0942], ["H", "2i", 0.2024, 0.6693, 1.0109], ["H", "2i", 0.3025, 0.899, 0.712], ["H", "2i", 0.3318, 0.893, 1.0111], ["H", "2i", 0.2817, 0.8111, 0.1667], ["H", "2i", 0.3301, 0.3992, 0.5629], ["H", "2i", 0.392, 0.3257, 0.2504], ["H", "2i", 0.3902, 0.7782, 0.5083], ["H", "2i", 0.4258, 0.9161, 0.8684], ["O", "2i", 0.0083, 0.0685, 0.4195], ["O", "2i", 0.0597, 0.3977, 0.4259], ["O", "2i", 0.3966, 0.2182, 0.402], ["N", "2i", 0.2639, 0.7609, 0.4541], ["S", "2i", 0.1369, 0.2261, 0.3899], ["Br", "2i", 0.2838, 0.3593, 0.8746]], "relaxed_in": "r²SCAN+rVV10", "starting_structure": "a measured one from the Crystallography Open Database"}, "values": {"sites": {"C1": {"Vzz_1e21_V_per_m2": -2.05, "asymmetry": 0.45}, "C2": {"Vzz_1e21_V_per_m2": 3.11, "asymmetry": 0.31}, "C3": {"Vzz_1e21_V_per_m2": 2.55, "asymmetry": 0.23}, "C4": {"Vzz_1e21_V_per_m2": 3.16, "asymmetry": 0.16}, "C5": {"Vzz_1e21_V_per_m2": 0.57, "asymmetry": 0.52}, "C6": {"Vzz_1e21_V_per_m2": 3.17, "asymmetry": 0.15}, "C7": {"Vzz_1e21_V_per_m2": 2.66, "asymmetry": 0.19}, "C8": {"Vzz_1e21_V_per_m2": 2.86, "asymmetry": 0.12}, "C9": {"Vzz_1e21_V_per_m2": 2.68, "asymmetry": 0.27}, "C10": {"Vzz_1e21_V_per_m2": 2.51, "asymmetry": 0.18}, "C11": {"Vzz_1e21_V_per_m2": -3.04, "asymmetry": 0.46}, "C12": {"Vzz_1e21_V_per_m2": 2.87, "asymmetry": 0.11}, "C13": {"Vzz_1e21_V_per_m2": -3.51, "asymmetry": 0.71}, "H1": {"Vzz_1e21_V_per_m2": 2.77, "asymmetry": 0.03, "isotope": "2H", "quadrupole_coupling_size_MHz": 0.192, "highest_NQR_line_MHz": 0.145}, "H2": {"Vzz_1e21_V_per_m2": 2.83, "asymmetry": 0.06, "isotope": "2H", "quadrupole_coupling_size_MHz": 0.195, "highest_NQR_line_MHz": 0.149}, "H3": {"Vzz_1e21_V_per_m2": 2.76, "asymmetry": 0.02, "isotope": "2H", "quadrupole_coupling_size_MHz": 0.191, "highest_NQR_line_MHz": 0.144}, "H4": {"Vzz_1e21_V_per_m2": 2.49, "asymmetry": 0.01, "isotope": "2H", "quadrupole_coupling_size_MHz": 0.172, "highest_NQR_line_MHz": 0.13}, "H5": {"Vzz_1e21_V_per_m2": 2.84, "asymmetry": 0.05, "isotope": "2H", "quadrupole_coupling_size_MHz": 0.196, "highest_NQR_line_MHz": 0.15}, "H6": {"Vzz_1e21_V_per_m2": 2.84, "asymmetry": 0.07, "isotope": "2H", "quadrupole_coupling_size_MHz": 0.196, "highest_NQR_line_MHz": 0.151}, "H7": {"Vzz_1e21_V_per_m2": 2.76, "asymmetry": 0.03, "isotope": "2H", "quadrupole_coupling_size_MHz": 0.191, "highest_NQR_line_MHz": 0.144}, "H8": {"Vzz_1e21_V_per_m2": 2.79, "asymmetry": 0.06, "isotope": "2H", "quadrupole_coupling_size_MHz": 0.193, "highest_NQR_line_MHz": 0.147}, "H9": {"Vzz_1e21_V_per_m2": 2.82, "asymmetry": 0.04, "isotope": "2H", "quadrupole_coupling_size_MHz": 0.195, "highest_NQR_line_MHz": 0.148}, "H10": {"Vzz_1e21_V_per_m2": 2.91, "asymmetry": 0.07, "isotope": "2H", "quadrupole_coupling_size_MHz": 0.201, "highest_NQR_line_MHz": 0.154}, "H11": {"Vzz_1e21_V_per_m2": 2.79, "asymmetry": 0.07, "isotope": "2H", "quadrupole_coupling_size_MHz": 0.193, "highest_NQR_line_MHz": 0.148}, "H12": {"Vzz_1e21_V_per_m2": 2.86, "asymmetry": 0.05, "isotope": "2H", "quadrupole_coupling_size_MHz": 0.197, "highest_NQR_line_MHz": 0.15}, "H13": {"Vzz_1e21_V_per_m2": 2.43, "asymmetry": 0.04, "isotope": "2H", "quadrupole_coupling_size_MHz": 0.168, "highest_NQR_line_MHz": 0.128}, "H14": {"Vzz_1e21_V_per_m2": 2.89, "asymmetry": 0.07, "isotope": "2H", "quadrupole_coupling_size_MHz": 0.199, "highest_NQR_line_MHz": 0.153}, "O1": {"Vzz_1e21_V_per_m2": 12.2, "asymmetry": 0.09, "isotope": "17O", "quadrupole_coupling_size_MHz": 7.54, "highest_NQR_line_MHz": 2.26}, "O2": {"Vzz_1e21_V_per_m2": 12.4, "asymmetry": 0.13, "isotope": "17O", "quadrupole_coupling_size_MHz": 7.67, "highest_NQR_line_MHz": 2.29}, "O3": {"Vzz_1e21_V_per_m2": 12.4, "asymmetry": 0.19, "isotope": "17O", "quadrupole_coupling_size_MHz": 7.7, "highest_NQR_line_MHz": 2.29}, "N": {"Vzz_1e21_V_per_m2": 2.78, "asymmetry": 0.27, "isotope": "14N", "quadrupole_coupling_size_MHz": 1.37, "highest_NQR_line_MHz": 1.12}, "S": {"Vzz_1e21_V_per_m2": -1.11, "asymmetry": 0.57, "isotope": "33S", "quadrupole_coupling_size_MHz": 1.87, "highest_NQR_line_MHz": 0.984}, "Br": {"Vzz_1e21_V_per_m2": 73.6, "asymmetry": 0.11, "Vzz_axis": "towards a neighbouring C", "isotope": "79Br", "quadrupole_coupling_size_MHz": 549, "highest_NQR_line_MHz": 275}}}, "ground_state": {"method": "r²SCAN+rVV10", "program": "dft", "energy_above_hull_meV_per_atom": 202, "magnetic_order": "none"}, "notes_on_the_results": {"notes": ["By Löwdin's projections, Br's p orbital along the axis of Vzz holds 1.21 electrons, and the two across it 1.94 each on average. These counts move charge from anions to cations, so they compare only between sites with like neighbours, and to about 0.03 electron. In our tests such counts followed large changes of a gradient, but not always those of about 10%.", "The remaining notes are on the crystal's structure and ground state.", "Its volume ends 6% smaller than in the measured structure from which it began. The calculation leaves out thermal and zero-point expansion."]}, "run_times": {"this_property": ["r²SCAN+rVV10 single point with electric field gradients (66 atoms, 70 k-points): 22 s on 16 vCPUs (AMD EPYC).", "r²SCAN+rVV10 single point (66 atoms, 70 k-points): 27 s on 16 vCPUs (AMD EPYC).", "Together these used 13 vCPU-minutes."]}}